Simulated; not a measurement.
{"formula": "MnCu5Sn2", "space_group": "P4/mmm", "property": "magnetic ground state among collinear orders", "method": {"name": "r²SCAN", "program": "dft", "known_error": "On metals of V to Ni other than oxides and halides in our tests, it told rightly whether a magnet has a net moment or is an antiferromagnet in 82 of 96, made strong magnets' net moments 14% too large on average, and gave moments to 13 of 22 that have no magnetic order. Its competing phases and elements may have used any of our builds. Put on one zero, their energies agreed within 0.13 meV per atom in nine of ten, but about one magnetic run in fifty ended in another state."}, "notes": ["The moments are spins alone, and a site's is that within a sphere whose radius is about 0.4 of its atom's shortest bond.", "A label such as Sn2 counts that element's sites, in the structure's order.", "The values with spin–orbit coupling rest on a further run, with no atom moved and the spins started along c. All the others leave it out.", "Moments that are too large can reverse the polarisation's sign, as they do in iron.", "r²SCAN puts grey tin, the reference for Sn, about 0.1 eV per atom too far below white tin, the metal (against the real difference in Mehl et al., arXiv:2010.07168). So a metal's formation energy can be about 0.1 eV too high for each Sn atom, as our fit to measured intermetallics also finds, with a wide scatter. That changes its energy above the hull only where elemental Sn is a competing phase.", "In our tests r²SCAN made most magnetic metals' net moments too large, a few by over half. A weak moment can be several times too large, and even a large one may not be real."], "caution": "Some of these results are doubtful; see the notes after them.", "values": {"magnetic_order": "ferromagnetic", "kind_of_order_is_decided_in_this_method": true, "net_moment_μB_per_formula_unit": 3.86, "magnetisation_T": 0.39, "site_moments_μB": {"Mn": 3.85, "Sn2": -0.05}, "spin_polarisation_at_fermi_level_percent": -12, "with_spin_orbit": {"sizes_of_spin_moments_μB": {"Mn": 3.81}, "net_spin_moment_μB_per_formula_unit": 3.7}, "without_it_on_the_same_k_points": {"sizes_of_spin_moments_μB": {"Mn": 3.81}, "net_spin_moment_μB_per_formula_unit": 3.7}, "list_of_orders": [{"order": "spins opposed in all of the Mn–Mn pairs at 4.03 Å and none at 7.13 Å", "energy_meV_per_magnetic_atom": -8.4}, {"order": "parallel spins", "energy_meV_per_magnetic_atom": 0}, {"order": "spins opposed in none of the Mn–Mn pairs at 4.03 Å and all at 7.13 Å", "energy_meV_per_magnetic_atom": 35}, {"order": "spins opposed in all of the Mn–Mn pairs at 4.03 Å and all at 7.13 Å", "energy_meV_per_magnetic_atom": 43}]}, "structure": {"cell": {"a": 4.03, "c": 7.129}, "sites": [["Mn", "1a", 0, 0, 0], ["Cu", "1d", 0.5, 0.5, 0.5], ["Cu", "4i", 0, 0.5, 0.2563], ["Sn", "1b", 0, 0, 0.5], ["Sn", "1c", 0.5, 0.5, 0]], "relaxed_in": "r²SCAN", "starting_structure": "a calculated one from the Open Quantum Materials Database"}, "ground_state": {"method": "r²SCAN", "program": "dft", "energy_above_hull_meV_per_atom": 82}, "notes_on_the_results": {"notes": ["By their coarse meshes of k-points, the list's energies can be several meV off.", "The polarisation is averaged over about 0.1 eV, and is negative since it favours the minority spin.", "The crystal's relaxation moved far from the starting structure.", "This is the lowest state found from ten collinear starts. The list's distances and energies, per Mn, are from rougher runs with fewer k-points, on the structure relaxed from parallel spins. With the two compared states relaxed and with the full k-points, the best other state lies 5.6 meV per Mn higher. The list leaves out further states, from +123 up."]}}